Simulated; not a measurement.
{"formula": "C16H13ClO2S", "space_group": "P-1", "property": "point defect", "of": {"defect": "N on O's site", "site": ["O", "2i", 0.1598, 0.3288, 0.4867]}, "method": {"name": "DD-RSH-CAM supercell at one k-point, with the atoms held where r²SCAN+rVV10 left them after a search in PBEsol, and corrected for its size", "program": "VASP 6.6.1, with our DFT code for the band gap and the permittivities, and pydefect 0.10.1 for the correction", "known_error": "Four deep acceptors' levels were 0.4 to 1.2 eV deeper than measured."}, "notes": ["Charges from +1 to −1 were calculated, in a supercell of 132 atoms whose images lie 9.2 Å apart. There, at one mean-value k-point, away from Γ, VASP relaxed eleven defect structures with PBEsol, and then, with r²SCAN+rVV10, the best at each charge that the defect held. A relaxation stops, often at its first step in the second functional, once it is predicted to gain under 4 meV more in the first or 8 meV in the second, and that gain is counted. One that runs out of steps may have up to 50 meV left. The size correction (after Kumagai and Oba) uses a static permittivity of 2.6 to 4.7 by axis. Of two sites it is on the one that is lowest at a charge of −1, by 2.57 eV in PBEsol. Its other charges were started only there, and on another site its levels may differ.", "Only the nearest neighbours are listed, so longer bonds may be left out.", "In our tests on nine oxides of Zn, Cd or main-group metals, DD-RSH-CAM's gap was always wider than the measured one, by 0.7 eV on average. So this gap may be too wide, and levels may lie nearer one edge or both than is given.", "The remaining notes are on the crystal's structure and ground state.", "In a crystal of molecules, the gap in r²SCAN+rVV10 was typically 35 to 45% narrower than by G₀W₀ in our tests."], "caution": "Some of these results are doubtful; see the notes after them.", "structure": {"cell": {"a": 8.394, "b": 7.443, "c": 10.994, "alpha": 90, "beta": 96.54, "gamma": 109.34}, "sites": [["C", "2i", -0.0142, 0.245, 0.4682], ["C", "2i", 0.0031, 0.2308, 0.2455], ["C", "2i", 0.0694, 0.8421, 0.8712], ["C", "2i", 0.0867, 0.8325, 0.6537], ["C", "2i", 0.0817, 0.7493, 0.4241], ["C", "2i", 0.0581, 0.3408, 0.6684], ["C", "2i", 0.0757, 0.3859, 0.7936], ["C", "2i", 0.2325, 0.9773, 0.8923], ["C", "2i", 0.248, 0.9718, 0.6743], ["C", "2i", 0.2031, 0.3881, 0.6072], ["C", "2i", 0.2395, 0.4768, 0.8498], ["C", "2i", 0.3101, 0.0487, 1.0197], ["C", "2i", 0.3203, 0.0416, 0.7919], ["C", "2i", 0.3195, 0.0395, 0.3364], ["C", "2i", 0.3662, 0.4789, 0.663], ["C", "2i", 0.3831, 0.5239, 0.7875], ["H", "2i", 0.0332, 0.644, 0.1562], ["H", "2i", -0.0005, 0.2113, 0.0514], ["H", "2i", 0.1266, 0.3418, 0.2593], ["H", "2i", 0.2388, 0.128, 0.0599], ["H", "2i", 0.2201, 1.0181, 0.2597], ["H", "2i", 0.3171, 0.0296, 0.5978], ["H", "2i", 0.3056, 0.1362, 0.4057], ["H", "2i", 0.4415, 0.1421, 1.0218], ["H", "2i", 0.3077, 0.9294, 0.0784], ["H", "2i", 0.4453, 0.1497, 0.8048], ["H", "2i", 0.4457, 0.0936, 0.3066], ["H", "2i", 0.4922, 0.4082, 0.1628], ["H", "2i", 0.5232, 0.4914, 0.3855], ["O", "2i", 0.1598, 0.3288, 0.4867], ["O", "2i", 0.3088, 0.6839, 0.301], ["S", "2i", 0.2987, 0.8122, 0.4026], ["Cl", "2i", 0.268, 0.5378, 1.006]], "relaxed_in": "r²SCAN+rVV10", "starting_structure": "a measured one from the Crystallography Open Database"}, "values": {"host_band_gap_eV": 4.71, "stable_charges": [0, -1], "transition_levels": [{"charges": "0/-1", "above_valence_band_eV": 2.18, "below_conduction_band_eV": 2.53}]}, "ground_state": {"method": "r²SCAN+rVV10", "program": "our DFT code", "energy_above_hull_meV_per_atom": 219, "magnetic_order": "none"}, "notes_on_the_results": {"notes": ["VASP then ran DD-RSH-CAM on three of the defect's structures and on the perfect cell, with the atoms held. Those are the states that were stable in r²SCAN or might become so, and the hybrid hasn't tested any other charge. The valence-band top is the perfect cell's highest level, moved by r²SCAN's step from its k-point to the true top, and the gap of 4.7 eV is DD-RSH-CAM's by our DFT code. DD-RSH-CAM's share of exact exchange falls from 100% at short range to 31% at long range, which is the inverse of the crystal's electronic permittivity, and is half way between at 0.4 Å.", "As the Fermi level rises through the gap, the defect's charge goes from 0 to −1. (0/−1) lies 2.18 eV above the valence-band top and 2.53 eV below the conduction-band bottom. No positive state was found to be stable in the gap.", "Counting from the valence-band top, the study from r²SCAN+rVV10's energies, in HSE06's gap of 3.5 eV, has (0/−1) at 1.50 eV. That puts (0/−1) 1.98 eV below HSE06's conduction-band bottom.", "At a charge of −1, it has 2 C at 1.36 Å, where O had 2 C at 1.37 Å. At a charge of 0, with one unpaired electron and 53% of the atoms' spin on three C, it has 2 C at 1.32 to 1.39 Å, where O had 2 C at 1.37 Å.", "At a charge of −1, DD-RSH-CAM leaves a force of 1.2 eV/Å, net of any in the perfect cell, on an atom, so that state might gain up to some tenths of an eV by relaxing.", "The remaining notes are on the crystal's structure and ground state.", "The crystal's relaxation moved far from the starting structure.", "Its volume ends 6% smaller and its cell's b ends 8% shorter than in the measured structure from which it began. The calculation leaves out thermal and zero-point expansion."]}, "run_times": {"this_property": ["Our DFT code, r²SCAN DFPT permittivity and Born charges with their ground state (66 atoms, 24 k-points, further k-points of its own for the field's response): 64 s on 16 vCPUs (Intel Xeon).", "Our DFT code, RPA@r²SCAN dielectric matrix at one q-point with its ground state (66 atoms, 2 k-points, 2,684 empty bands, 100 eV screening cutoff): 6.2 min on 16 vCPUs (Intel Xeon).", "Our DFT code, DD-RSH-CAM single point (66 atoms, 18 k-points): 3.3 min on 32 vCPUs (Intel Xeon).", "Our DFT code, DD-RSH-CAM's screened stand-in single point with band energies (66 atoms, 18 k-points, bands at 2 k-points): 5.2 min on 32 vCPUs (Intel Xeon).", "Our DFT code, r²SCAN single point, 2 runs (66 atoms): 13 s (18 k-points) and 26 s (60 k-points) on 16 vCPUs (Intel Xeon).", "Our DFT code, r²SCAN single point with band energies, 4 runs (66 atoms): from 11 s (40 k-points, bands at 4 k-points) to 43 s (18 k-points, bands at 96 k-points) on 16 vCPUs, summing to 91 s.", "Our DFT code, HSE06 single point with band energies (66 atoms, 18 k-points, bands at 2 k-points): 4.5 min on 32 vCPUs (Intel Xeon).", "Our DFT code, r²SCAN DFPT Γ-point phonons, permittivity and Born charges with their ground state (66 atoms, 24 k-points, further k-points of its own for the field's response): 3.0 min on 16 vCPUs (AMD EPYC).", "pydefect, finite-size charge corrections, 12 runs: 2 to 4 s each on 4 vCPUs, summing to 36 s.", "Its runs, timed or not, include those on the perfect crystal, and the semilocal search for the defect's structures."]}}